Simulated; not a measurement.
{"formula": "C9H7NO4", "space_group": "P2_1", "property": "electric field gradients and quadrupole couplings", "method": {"name": "r²SCAN+rVV10", "program": "dft", "known_error": "In our tests on 74 crystals, 83 quadrupole couplings of various elements lay typically 10% from the measured ones, and within 25% four times in five, though small ones can be far off."}, "notes": ["The gradients are for atoms at rest. Vzz is the tensor's principal value of largest size. A coupling is the size of eQVzz/h, for the isotope's tabulated quadrupole moment Q (Stone, IAEA, INDC(NDS)-0833, 2021). A site's number counts its element's sites in the structure's order.", "Our tests had no ²H, and no ¹⁴N in a molecule. Where water or a CH₃, NH₃ or NH₄ group turns, a measured coupling is an average, and can be far smaller.", "The remaining notes are on the crystal's structure and ground state.", "In a crystal of molecules, the gap in r²SCAN+rVV10 was typically 35 to 45% narrower than by G₀W₀ in our tests."], "caution": "Some of these results are doubtful; see the notes after them.", "structure": {"cell": {"a": 3.594, "b": 6.957, "c": 15.847, "beta": 98.82}, "sites": [["C", "2a", 0.0332, 0, 0.2844], ["C", "2a", 0.0502, 0.1259, 0.1431], ["C", "2a", 0.1137, 0.148, 0.2314], ["C", "2a", 0.0926, 0.4537, 0.8919], ["C", "2a", 0.1123, 0.3242, 0.7486], ["C", "2a", 0.1725, 0.3069, 0.8382], ["C", "2a", 0.1729, 0.1678, 0.6911], ["C", "2a", 0.2727, 0.1953, 0.6138], ["C", "2a", 0.3519, 0.0371, 0.5589], ["H", "2a", 0.097, 0.0174, 0.3531], ["H", "2a", 0.1145, 0.2411, 0.1018], ["H", "2a", 0.142, 0.022, 0.7128], ["H", "2a", 0.2357, 0.28, 0.2595], ["H", "2a", 0.1509, 0.4336, 0.9602], ["H", "2a", 0.3244, 0.3367, 0.5895], ["H", "2a", 0.3883, 0.7627, 0.5489], ["O", "2a", 0.2829, 0.0988, 0.9525], ["O", "2a", 0.2961, 0.8625, 0.5867], ["O", "2a", 0.4754, 0.5283, 0.1604], ["O", "2a", 0.4743, 0.065, 0.491], ["N", "2a", 0.3361, 0.1327, 0.8794]], "relaxed_in": "r²SCAN+rVV10", "starting_structure": "a measured one from the Crystallography Open Database"}, "values": {"sites": {"C1": {"Vzz_1e21_V_per_m2": 3.06, "asymmetry": 0.24}, "C2": {"Vzz_1e21_V_per_m2": 3.47, "asymmetry": 0.1}, "C3": {"Vzz_1e21_V_per_m2": 3.59, "asymmetry": 0.05}, "C4": {"Vzz_1e21_V_per_m2": 3.46, "asymmetry": 0.32}, "C5": {"Vzz_1e21_V_per_m2": 2.51, "asymmetry": 0.37}, "C6": {"Vzz_1e21_V_per_m2": -2.91, "asymmetry": 0.83}, "C7": {"Vzz_1e21_V_per_m2": 4.03, "asymmetry": 0.38}, "C8": {"Vzz_1e21_V_per_m2": 2.15, "asymmetry": 0.81}, "C9": {"Vzz_1e21_V_per_m2": 3.68, "asymmetry": 0.86}, "H1": {"Vzz_1e21_V_per_m2": 2.79, "asymmetry": 0.07, "isotope": "2H", "quadrupole_coupling_size_MHz": 0.193, "highest_NQR_line_MHz": 0.148}, "H2": {"Vzz_1e21_V_per_m2": 2.86, "asymmetry": 0.04, "isotope": "2H", "quadrupole_coupling_size_MHz": 0.197, "highest_NQR_line_MHz": 0.15}, "H3": {"Vzz_1e21_V_per_m2": 2.84, "asymmetry": 0.05, "isotope": "2H", "quadrupole_coupling_size_MHz": 0.196, "highest_NQR_line_MHz": 0.149}, "H4": {"Vzz_1e21_V_per_m2": 2.87, "asymmetry": 0.04, "isotope": "2H", "quadrupole_coupling_size_MHz": 0.198, "highest_NQR_line_MHz": 0.15}, "H5": {"Vzz_1e21_V_per_m2": 2.86, "asymmetry": 0.05, "isotope": "2H", "quadrupole_coupling_size_MHz": 0.197, "highest_NQR_line_MHz": 0.151}, "H6": {"Vzz_1e21_V_per_m2": 2.73, "asymmetry": 0.08, "isotope": "2H", "quadrupole_coupling_size_MHz": 0.188, "highest_NQR_line_MHz": 0.145}, "H7": {"Vzz_1e21_V_per_m2": 2.51, "asymmetry": 0.13, "isotope": "2H", "quadrupole_coupling_size_MHz": 0.174, "highest_NQR_line_MHz": 0.136}, "O1": {"Vzz_1e21_V_per_m2": -22.3, "asymmetry": 0.65, "isotope": "17O", "quadrupole_coupling_size_MHz": 13.8, "highest_NQR_line_MHz": 3.87}, "O2": {"Vzz_1e21_V_per_m2": 12.9, "asymmetry": 0.24, "isotope": "17O", "quadrupole_coupling_size_MHz": 7.96, "highest_NQR_line_MHz": 2.36}, "O3": {"Vzz_1e21_V_per_m2": -22.2, "asymmetry": 0.69, "isotope": "17O", "quadrupole_coupling_size_MHz": 13.7, "highest_NQR_line_MHz": 3.82}, "O4": {"Vzz_1e21_V_per_m2": -13.5, "asymmetry": 0.38, "isotope": "17O", "quadrupole_coupling_size_MHz": 8.36, "highest_NQR_line_MHz": 2.44}, "N": {"Vzz_1e21_V_per_m2": -2.44, "asymmetry": 0.13, "Vzz_axis": "at 60° to its shortest bond (to O)", "isotope": "14N", "quadrupole_coupling_size_MHz": 1.21, "highest_NQR_line_MHz": 0.945}}}, "ground_state": {"method": "r²SCAN+rVV10", "program": "dft", "energy_above_hull_meV_per_atom": 378, "magnetic_order": "none"}, "notes_on_the_results": {"notes": ["Among the atoms of N, Vzz lies along 2 different directions.", "By Löwdin's projections, N's p orbital along the axis of Vzz holds 1.13 electrons, and the two across it 1.06 each on average. These counts move charge from anions to cations, so they compare only between sites with like neighbours, and to about 0.03 electron. In our tests an imbalance of under 0.2 electron followed the gradient poorly.", "Where the asymmetry is near 1, Vzz's sign and axis say little.", "The remaining notes are on the crystal's structure and ground state.", "Its volume ends 6% smaller than in the measured structure from which it began. The calculation leaves out thermal and zero-point expansion."]}, "run_times": {"this_property": ["r²SCAN+rVV10 single point with electric field gradients (42 atoms, 108 k-points): 22 s on 16 vCPUs (AMD EPYC).", "r²SCAN+rVV10 single point (42 atoms, 108 k-points): 35 s on 16 vCPUs (AMD EPYC).", "Together these used 15 vCPU-minutes."]}}